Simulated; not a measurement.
{"step": "TaCl* → Ta* + Cl*", "covered_by": "C*, 12 in the cell, or 8.6 a nm²", "face": "Al₃Ta(110)", "about": "Part of a network of reactions for the thermal atomic layer deposition of Al3Ta on itself. The slab was cut from the crystal at rev-vdW-DF2's lattice (a = 3.846, c = 8.550 Å), and is 8.1 Å thick, with its lowest 57% of atoms held and Al outermost. In rev-vdW-DF2 it had the lowest surface energy of 23 endings of 9 low-index faces that aren't polar, each in its smallest cell, at chemical potentials midway between those of the film's equilibria with its two neighbouring solids. In rev-vdW-DF2's tests of this slab with Cl, CO and an adatom, a finer k-mesh than the energies' moved an energy of adsorption by up to 0.01 eV (0.7%), a wider cell (where the site was the same) by 0.01 eV (0.6%), and more held layers by 0.04 eV (2.3%), where the percentages are of those energies' mean size.", "method": "Plane-wave PAW DFT in our DFT code. rev-vdW-DF2 made the structures and vibrations, from starts that learned potentials proposed, and r²SCAN+rVV10, optB88-vdW and RPBE are single points on those structures. optB88-vdW is close kin to rev-vdW-DF2, so their agreement shows little. RPBE has no dispersion, so it binds large fragments too weakly, to the slab and to each other. A star marks what is adsorbed. Energies are electronic, with no zero-point energy unless they say so. PET-MAD ran with D3 dispersion. The slab is Al66Ta18, with its lowest 48 atoms held, in a cell of 1.40 nm² by 25 Å, with a dipole correction. Its k-mesh is 2×2 shifted for structures and 3×3 for energies, which are extrapolated from a Gaussian smearing of 0.2 eV. Each energy had a search for lower electronic states. rev-vdW-DF2's also tested for a magnet, and the other methods have spin only where it found one. In a bond or a structure the slab's atoms are marked (s) and the layer's (l), and z is from the slab's highest atom under the layer alone. Atoms count as bonded within 1.22 times the sum of their covalent radii plus 0.1 Å, and hollows of different stacking aren't told apart. Wavenumbers are with the slab held still, so by the reduced mass the stretch of a bond to one of its atoms is too low, by up to about half where that atom is much the lighter. The layer is held still too, so the stretch of a heavy atom's bond to one of its light atoms can be several times too low. The layer's copies are spectators, and whatever the equation names is added to them. Every structure has that same count, which stay whole on the slab but are arranged anew, and its energy is taken against the layer alone, as its own search arranged it, which needn't be the lowest way. What is added can squeeze the spectators into the rest of a small cell, which can cost more than on a wide face at this coverage. Only a metal atom that is added, bare or in a complex, may bond to spectators, and not if one of its ligands is their like. Any other bond to one counts as another species, and so as another step. Whether such a layer would form, or last at a process's temperature, isn't tested here. Each reactant and product is at its lowest found, in a cell of its own with the whole layer.", "the_layer_alone_in_rev-vdW-DF2": {"copies_by_their_bonds": {"C to 4 Al and 1 Ta": 6, "C to 3 Al and 1 Ta": 3, "C to 4 Al and 2 Ta": 1, "C to 5 Al and 2 Ta": 1, "C to 5 Al and 1 Ta": 1}, "copies_under_a_slab_atom": 8, "it_rebuilds_the_face": "It moves atoms of the slab by up to about 1.7 Å."}, "search": "The learned potential PET-MAD began 18 scans and 40 guesses with the bonds half made, tried tops in 96 further arrangements of the spectators, and refined the lowest. DFT tried 3 of its lowest paths, and a lower one may exist. Moves between sites, of the spectators too, are taken to be faster than the step.", "known_errors": ["Against 15 barriers of small molecules on Ru, Rh, Ir and NiAl, derived from measurements (three are those of functionals that match molecular beams, one of them RPBE), the mean absolute error was 0.41 eV (46% of the mean size) in rev-vdW-DF2, 0.50 (55%) in r²SCAN+rVV10, 0.35 (39%) in optB88-vdW and 0.16 (18%) in RPBE. On average rev-vdW-DF2 put the 7 from the gas 0.56 eV (77%) too low, the 5 splittings on the surface 0.29 eV (31%) too low and the 3 recombinations 0.28 eV (22%) too high. In rev-vdW-DF2, 29 differences between them of over 0.2 eV (0.87 on average) were 58% off, and 86% had the right sign. So rev-vdW-DF2 missed our pass mark (0.2 eV and 25%, with differences under 50% off and 85% right in sign). RPBE met it. Trends between faces are barely tested. No measured case had a halogen, a precursor or a large ligand, or was on Mo or a silicide.", "In all 26 whole reactions that were checked against tabulated enthalpies (of metal halides, carbonyls and RuO₄), all four methods put the way from the gaseous precursor to the film too far uphill, by a mean 1.6 to 1.9 eV a molecule (47% to 57% of the mean size). Their spread doesn't show this error, and how it's shared among the steps is unknown.", "That check is of clean faces. Among spectators only two values were checked, water's binding among O on Ru and CO's barrier to burning among O on Rh (with 0.44 of a layer, against the measured 0.5), and the mean absolute error was 0.18 eV (20% of the mean size) in rev-vdW-DF2, 0.33 (37%) in r²SCAN+rVV10, 0.18 (21%) in optB88-vdW and 0.27 (30%) in RPBE. These are too few for a pass.", "A lower arrangement may exist. A fragment that is no step's reactant has seldom had such a start.", "Of 161 random states and tops on covered faces, a search twice as long from another seed found one lower by over 0.1 eV for 29 (18%), by 1.12 eV at most, and only a higher one for 25. It found one for 1 of the 2 that had none.", "In 14 random cases with no spin in the narrower cells, VASP's r²SCAN+rVV10 gave the saddles' heights over their two ends within 0.008 eV of this program's on average (1.0% of their mean size), and 0.04 eV at worst."], "outcome": "The top is a saddle that was converged on DFT's forces, with a negative curvature along its mode. DFT relaxations from its two sides gave the structures before and after it. Those could stop at 0.05 eV/Å, so either may be a shelf and no true minimum.", "top_above_the_reactants_eV": {"covered": {"rev-vdW-DF2": 0.94, "r²SCAN+rVV10": 1.05, "optB88-vdW": 0.82, "RPBE": 0.97, "range": "0.23 eV, 24% of their mean size (0.23 eV without RPBE)"}, "clean": {"rev-vdW-DF2": 0.92, "r²SCAN+rVV10": 1.19, "optB88-vdW": 0.91, "RPBE": 1.05}}, "top_above_the_products_eV": {"covered": {"rev-vdW-DF2": 0.79, "r²SCAN+rVV10": 0.85, "optB88-vdW": 0.53, "RPBE": 0.59, "range": "0.32 eV, 46% of their mean size (0.32 eV without RPBE)"}, "clean": {"rev-vdW-DF2": 0.16, "r²SCAN+rVV10": 0.16, "optB88-vdW": 0.14, "RPBE": 0.15}}, "reaction_energy_eV": {"covered": {"rev-vdW-DF2": 0.15, "r²SCAN+rVV10": 0.2, "optB88-vdW": 0.28, "RPBE": 0.38, "range": "0.23 eV, 91% of their mean size (0.13 eV without RPBE)", "signs": "agree"}, "clean": {"rev-vdW-DF2": 0.77, "r²SCAN+rVV10": 1.04, "optB88-vdW": 0.77, "RPBE": 0.9}}, "rise_of_the_top_from_the_clean_face_eV": {"rev-vdW-DF2": -2.72, "r²SCAN+rVV10": -3.09, "optB88-vdW": -2.77, "RPBE": -2.7, "range": "0.39 eV, 14% of their mean size (0.37 eV without RPBE)", "signs": "agree"}, "rates": {"about": "By transition-state theory, at kT/h over the highest in free energy of the top and the two sides, with no tunnelling, diffusion or count of equivalent paths. Where two fragments meet, a constant is per site, and is to be multiplied by both coverages. The adsorbate's atoms vibrate harmonically on a rigid slab, with imaginary modes and those under 50 cm⁻¹ raised to that, which understates the entropy of what is loosely bound. They leave out the layer's own vibrations and the entropy of its arrangements.", "°C": [200, 300, 400], "forward": {"rev-vdW-DF2_zero_point_change_to_the_top_eV": -0.01, "rev-vdW-DF2_prefactor_over_the_top_at_300_°C_per_s": "1.3e+12", "log10_rate_constant_per_s": {"rev-vdW-DF2": [2.2, 4.0, 5.2], "r²SCAN+rVV10": [1.0, 3.0, 4.3], "optB88-vdW": [3.5, 5.0, 6.1], "RPBE": [1.8, 3.6, 4.9], "range": [2.5, 2.0, 1.8], "range_without_RPBE": [2.5, 2.0, 1.8]}}, "backward": {"rev-vdW-DF2_zero_point_change_to_the_top_eV": -0.01, "rev-vdW-DF2_prefactor_over_the_top_at_300_°C_per_s": "4.9e+12", "log10_rate_constant_per_s": {"rev-vdW-DF2": [4.4, 5.9, 6.9], "r²SCAN+rVV10": [3.7, 5.3, 6.4], "optB88-vdW": [7.1, 8.1, 8.8], "RPBE": [6.5, 7.6, 8.4], "range": [3.4, 2.8, 2.4], "range_without_RPBE": [3.4, 2.8, 2.4]}}}, "in_rev-vdW-DF2": {"apart": {"TaCl*": "Ta to 5 Al and 1 Ta; Ta to a spectator's C (×2)", "Ta*": "Ta to 6 Al and 1 Ta; Ta to a spectator's C (×3)", "Cl*": "Cl to 2 Al"}, "along_the_path": {"before": {"eV_against_the_top_on_the_structures_mesh": -0.76, "parting_Ta1–Cl2_Å": 2.33, "bonded": "Ta to 5 Al and 1 Ta; Ta to a spectator's C (×2)"}, "top": {"eV_against_the_top_on_the_structures_mesh": 0.0, "parting_Ta1–Cl2_Å": 3.14, "bonded": "Ta to 5 Al and 1 Ta; Cl to 1 Al; Ta to a spectator's C (×2)"}, "after": {"eV_against_the_top_on_the_structures_mesh": -0.23, "parting_Ta1–Cl2_Å": 3.94, "bonded": "Ta to 5 Al and 1 Ta; Cl to 2 Al; Ta to a spectator's C (×2)"}}, "at_the_top": {"bonds_to_the_slab_Å": {"Ta1–Al(s)": [2.63, 2.79, 2.92, 2.93, 2.94], "Ta1–Ta(s)": [3.61], "Cl2–Al(s)": [2.29]}, "bader_charge_e": "not given, as its basins were doubtful", "work_function_eV": {"the_layer_alone": 4.21, "with_it": 4.16}, "wavenumbers_cm-1": "26 77 111 172 186 245", "to_the_nearest_spectators_Å": ["Ta1–C(l) 1.99", "Ta1–C(l) 2.00", "Cl2–C(l) 3.54"], "structure_Å": "Ta1 0.00 0.00 0.30; Cl2 2.11 -2.08 1.35; Ta(s) -2.33 0.75 -2.35; Al(s) 0.38 0.98 -2.28; Al(s) 2.62 1.30 0.30; Al(s) -0.98 -2.15 -0.85; Al(s) 0.07 2.88 -0.24; Al(s) 1.86 -1.93 -0.91; C(l) -1.28 1.34 -0.42; C(l) 1.56 0.05 -0.95; C(l) 3.83 -1.87 -1.73"}}, "doubts": ["Some of these results are doubtful; see the notes after them."], "notes_on_the_results": {"doubts": ["TaCl*, with the layer, moves an atom of the slab by about 1.61 Å, so it doesn't simply lie on the face as that was cut.", "Ta*, with the layer, moves an atom of the slab by about 2.16 Å, so it doesn't simply lie on the face as that was cut.", "Ta* has an atom of Ta sunk below the slab's outer ones, and lies 0.06 eV in rev-vdW-DF2 under its lowest pose without that. Sites under a face weren't sought, so another face's or fragment's may have been missed.", "Cl*, with the layer, moves an atom of the slab by about 1.62 Å, so it doesn't simply lie on the face as that was cut.", "On a rigid slab the saddle has no imaginary mode, so its lowest one is left out of the rates.", "The top, with the layer, moves an atom of the slab by about 2.15 Å, so it doesn't simply lie on the face as that was cut."]}, "run_times": ["a search for a fragment's layers with the learned potential PET-MAD (102 atoms): 2,537 s on 16 vCPUs (AMD EPYC).", "anneals by molecular dynamics, and relaxations with a learned potential, and not DFT (96 atoms): 113 s on one shared H100.", "relaxations with a learned potential, and not DFT (96 atoms): 2 s on one shared H100.", "rev-vdW-DF2 relaxation of a slab in our DFT code, 5 runs (96 atoms): 108 to 144 s each on 16 vCPUs (AMD EPYC).", "rev-vdW-DF2 single point on a slab in our DFT code, with a search for lower electronic states, 4 runs (96 to 98 atoms): 90 to 660 s each on 16 vCPUs (AMD EPYC, Intel Xeon).", "a search for a fragment's poses with the learned potential PET-MAD (86 atoms): 156 s on 16 vCPUs (AMD EPYC).", "a search for a step's saddles with the learned potential PET-MAD, 2 runs (86 to 98 atoms): 528 to 2,081 s each on 16 vCPUs (AMD EPYC, Intel Xeon).", "a search for a fragment's poses among spectators with the learned potential PET-MAD (98 atoms): 768 s on 16 vCPUs (AMD EPYC).", "rev-vdW-DF2 search for a saddle and its ends in our DFT code, with the learned potential PET-MAD choosing the steps (98 atoms): 1,560 s on 16 vCPUs (AMD EPYC).", "r²SCAN+rVV10 single point on a slab in our DFT code, with a search for lower electronic states, 2 runs (96 to 98 atoms): 124 to 137 s each on 16 vCPUs (AMD EPYC).", "optB88-vdW single point on a slab in our DFT code, with a search for lower electronic states, 2 runs (96 to 98 atoms): 110 to 193 s each on 16 vCPUs (Intel Xeon).", "RPBE single point on a slab in our DFT code, with a search for lower electronic states, 2 runs (96 to 98 atoms): 39 to 140 s each on 16 vCPUs (AMD EPYC, Intel Xeon).", "rev-vdW-DF2 force constants of an adsorbate by finite differences in our DFT code (98 atoms): 535 s on 16 vCPUs (Intel Xeon)."]}